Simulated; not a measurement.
{"formula": "Mo5Ge3", "space_group": "P6_3/mcm", "property": "relaxed structure and ground state", "method": {"name": "r²SCAN", "program": "VASP 6.6.1", "in_general": "The crystal is relaxed with density functional theory in VASP, a plane-wave PAW code, using r²SCAN, a meta-GGA functional, with spin. DFT starts from a learned potential's guess (PET-MAD or PET-OMat) where that lies near the starting structure, and from the starting structure too where the guess goes far. A few collinear magnetic orders are tried wherever a moment survives, and the relaxation keeps the starting symmetry unless such an order lowers it. All this is at 0 K, for perfectly ordered crystals, without zero-point energy, spin–orbit coupling, a Hubbard U or long-range dispersion forces. VASP gives the energies, forces and stresses, and our own optimiser moves the atoms and the cell, with the stress corrected for the finite cutoff."}, "structure": {"cell": {"a": 7.419, "c": 5.114}, "sites": [["Mo", "4d", "1/3", "2/3", 0], ["Mo", "6g", 0.2316, 0, 0.25], ["Ge", "6g", 0.6061, 0, 0.25]], "relaxed_in": "r²SCAN", "starting_structure": "a calculated one from the Materials Project", "before_relaxation": {"space_group": "P6_3/mcm", "cell": {"a": 7.478, "c": 5.129}, "sites": [["Mo", "4d", "1/3", "2/3", 0], ["Mo", "6g", 0.2328, 0, 0.25], ["Ge", "6g", 0.6074, 0, 0.25]]}}, "values": {"volume_Å3_per_atom": 15.24, "density_g_per_cm3": 9.5, "formation_energy_eV_per_atom": 0.001, "cohesive_energy_eV_per_atom": 4.96, "band_gap_eV": 0.0, "magnetic_order": "ferromagnetic", "net_spin_moment_μB_per_formula_unit": 0.76, "largest_atomic_spin_moment_μB": 0.17}, "notes_on_the_results": {"notes": ["Relaxed Mo₅Ge₃: space group P6_3/mcm, 16 atoms in the primitive cell, 15.24 Å³ per atom, 9.50 g/cm³", "Neighbours: Mo1 has 8 Mo (2 at 2.56 and 6 at 3.19 Å) and 6 Ge at 2.62 Å. Mo2 has 5 Ge (2 at 2.54, 1 at 2.78 and 2 at 2.83 Å) and 10 Mo (2 at 2.98, 4 at 3.08 and 4 at 3.19 Å). Ge has 9 Mo at 2.54 to 2.83 Å and 2 Ge at 3.00 Å.", "Formation energy: 0.001 eV per atom, from bcc Mo (space group Im-3m) and Ge (space group Fd-3m).", "Cohesive energy: 4.96 eV per atom, from free atoms. The elements' own are Mo 5.61, Ge 3.87. These all leave out spin–orbit coupling, which usually lowers a free atom's energy more than a bound one's, and so would probably lower the crystal's cohesive energy by up to about 0.04 eV per atom.", "Magnetism: undecided, since the lowest states are too close to rank with confidence. One has opposed spins and no net moment, and the results here are for another, which is ferromagnetic, with a net moment of 0.76 μB per formula unit (μ₀M = 0.072 T). The moments within atomic spheres, whose radii are about 0.4 of each atom's shortest bond and so grow with it, are Mo1 0.05, Mo2 0.17 μB. DFT often gives a metal weak moments that the real one lacks, so these may not be real.", "No state is clearly lower than this one, of those found from 11 collinear starts. On the structure relaxed from parallel spins, rougher runs with fewer k-points give the states these energies in meV per magnetic atom: no moments, 0.0; parallel, 0; parallel (0.1 μB on Mo), +0.1. With the full k-points, and relaxed only where that promised a gain, the best other state lies 0.3 meV per magnetic atom lower. That is within these runs' error, and here parallel spins are shown. The atoms that count as magnetic here are 3/5 of the Mo.", "Band gap (r²SCAN): none, so it is a metal. The density of states at the Fermi level, averaged over about 0.1 eV, is 0.87 per eV per atom. Its spin polarisation is 23%, in favour of the majority spin."]}, "run_times": {"this_calculation": ["The learned potential PET-MAD, first guess at the structure, which DFT may not use (16 atoms): 16 s on 4 vCPUs (Intel Xeon).", "VASP, r²SCAN single point, 7 runs (16 atoms, light settings): from 6.0 min (150 k-points) to 36 min (6×6×6 k-mesh, spin-polarised) on 4 vCPUs, summing to 2.4 h.", "VASP, r²SCAN single point, 11 runs: from 4.2 min (16 atoms, 288 k-points) to 58 min (32 atoms, 108 k-points, spin-polarised, light settings) on 16 vCPUs, summing to 4.3 h.", "VASP, r²SCAN single point (32 atoms, 144 k-points, spin-polarised): 56 min on 32 vCPUs (AMD EPYC).", "The learned potential PET-OMat, finite-difference Hessian to precondition DFT's relaxation (16 atoms): 10 s on 4 vCPUs (AMD EPYC).", "VASP, r²SCAN relaxation (16 atoms, 96 k-points, spin-polarised, 3 steps): 16 min on 16 vCPUs (AMD EPYC).", "VASP, r²SCAN single point with band energies (16 atoms, 288 k-points, bands at 72 k-points, spin-polarised): 27 min on 16 vCPUs (AMD EPYC).", "Together these used 120 vCPU-hours."]}}